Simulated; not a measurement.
{"formula": "CeTa4O12", "space_group": "I4/mmm", "property": "relaxed structure and formation energy", "method": {"name": "r²SCAN", "program": "dft", "known_error": "On oxides and halides in our tests, it missed measured formation enthalpies by 0.07 eV per atom and volumes by 1% on average. Its competing phases and elements may have used any of our builds. Put on one zero, their energies agreed within 0.13 meV per atom in nine of ten, but about one magnetic run in fifty ended in another state."}, "notes": ["A learned potential took the relaxation's first steps, and DFT finished it. No distortion of lower symmetry was looked for, except any that an order of spins or orbitals brings, so the crystal may be unstable against one.", "The values with spin–orbit coupling rest on a further run, with no atom moved. All the others leave it out.", "The hull is built from a list of measured and predicted phases of these elements, in the same method. Most of those were relaxed by a learned potential and then loosely by DFT, which in a few left the potential's cell as it was.", "In our tests the cohesive energies of 22 transition metals missed by 0.4 eV per atom on average, and a compound carries its elements' errors in proportion.", "A label such as O1 counts that element's sites, in the structure's order.", "The formation energy is relative to fcc Ce, bcc Ta and O₂ molecules.", "Our list of phases has no other structure of this formula, so none was compared.", "The gap in r²SCAN is typically 20 to 30% too narrow, by our tests."], "structure": {"cell": {"a": 7.815, "c": 7.625}, "sites": [["Ce", "2a", 0, 0, 0], ["Ta", "8f", 0.25, 0.25, 0.25], ["O", "8h", 0.2839, 0.2839, 0], ["O", "16n", 0, 0.2399, 0.1975]], "relaxed_in": "r²SCAN", "before_relaxation": {"source": "a calculated one from the Alexandria database", "space_group": "I4/mmm", "cell": {"a": 7.884, "c": 7.691}, "sites": [["Ce", "2a", 0, 0, 0], ["Ta", "8f", 0.25, 0.25, 0.25], ["O", "8h", 0.2833, 0.2833, 0], ["O", "16n", 0, 0.2396, 0.1981]]}}, "values": {"formation_energy_eV_per_atom": -3.152, "energy_above_hull_meV_per_atom": 49, "cohesive_energy_eV_per_atom": 7.26, "band_gap_eV": 1.41, "gap_is_direct": false, "least_direct_gap_eV": 1.58, "density_g_per_cm3": 7.53, "volume_Å3_per_atom": 13.7, "magnetic_order": "none", "formation_energy_with_spin_orbit_eV_per_atom": -3.149, "band_gap_with_spin_orbit_eV": 1.31, "least_direct_gap_with_spin_orbit_eV": 1.43, "dimensions_of_bonding": 3, "is_polar": false, "nearest_neighbours_Å": {"Ta–O": 1.94, "Ce–O": 2.4}, "neighbours": {"Ce": "8 O at 2.40 Å [CeO₈ cube; 4 more O at 3.14 Å]", "Ta": "6 O (2 at 1.94 and 4 at 2.00 Å) [TaO₆ octahedron, angles 83 to 97°]", "O1": "2 Ta at 1.94 Å (158° apart)", "O2": "2 Ta at 2.00 Å (156° apart) and 1 Ce at 2.40 Å"}, "shortest_distances_of_other_pairs_Å": {"Ce–Ta": 3.36, "Ta–Ta": 3.81}, "lowest_mixture_of_other_formulas": [{"formula": "Ta2O5", "space_group": "C2/c", "share_of_atoms": 0.824, "formation_energy_eV_per_atom": -3.09, "structure_is_by_analogy": true}, {"formula": "CeO2", "space_group": "Fm-3m", "share_of_atoms": 0.176, "formation_energy_eV_per_atom": -3.718, "structure_is_from": "the Materials Project"}], "energy_above_that_mixture_meV_per_atom": 49}, "notes_on_the_results": {"notes": ["Through its 8 O, Ce shares edges with 8 Ta. Through its 6 O, Ta shares edges with 2 Ce, and corners with 6 Ta (Ta–O–Ta 156 to 158°).", "The relaxed crystal is itself among the listed phases, one from Alexandria.", "No moments survive from a start with parallel spins.", "The band gap is indirect, from Γ to the zone-boundary point k = (1, 0, 0). The least direct gap lies at a point near k = (0.06, 0.06, 0.22). Here k is in the reciprocal axes of the conventional cell."]}, "run_times": {"relaxation_and_ground_state": ["The learned potential PET-MAD, first guess at the structure, which DFT may not use (17 atoms): 19 s on 4 vCPUs (AMD EPYC).", "r²SCAN single point, 3 runs (17 atoms): from 6 s (3×3×3 k-mesh) to 12 s (192 k-points) on 4 vCPUs (Intel Xeon), summing to 28 s.", "r²SCAN relaxation (17 atoms, 45 k-points, 5 steps): 14 s on 4 vCPUs (Intel Xeon 6975P-C).", "r²SCAN single point with band energies, 4 runs (17 atoms, 45 k-points): from 9 s (bands at 10 k-points) to 21 s (bands at 34 k-points) on 4 vCPUs (Intel Xeon), summing to 65 s.", "r²SCAN+SOC single point with band energies (17 atoms, 3×3×3 k-mesh, bands at 11 k-points): 11 s on 16 vCPUs (Intel Xeon).", "Together these used 11 vCPU-minutes."]}}